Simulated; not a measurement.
{"property": "capture of carriers at a defect's level", "host": "wurtzite AlN", "formula": "AlN", "space_group": "P6_3mc", "defect": "Pt on a site of Al", "symbol": "Pt_Al", "level": "(0/-1)", "series": ["Capture at the levels of Pt_Al in wurtzite AlN", "Capture at the (0/-1) level of Pt_Al in wurtzite AlN, alone and with a neighbouring defect", "Capture at the (0/-1) level of defects on a site of Al in wurtzite AlN", "Capture at the (0/-1) level of Pt on a cation's site, in several hosts"], "method": "Every value is calculated by DFT, and not measured, in our plane-wave PAW DFT code. Each is under its method's name: the screened hybrid HSE06; DD-r²SCAN, which is r²SCAN with a share of 1/ε∞ = 0.236 of unscreened exact exchange; the middle-range hybrid HISS; or plain r²SCAN, whose gap is too narrow. The cell has 160 sites, on r²SCAN's lattice, with one mean-value k-point and smooth cutoffs centred on 480 eV (HSE06 and HISS) and 570 eV (DD-r²SCAN and r²SCAN). Each charge's start came from a search of many sites, shapes and spins in r²SCAN and HSE06. HSE06 relaxed those starts. To find two states that a downhill path joins, one charge's structure is then given the other charge and relaxed. Each method relaxed both states at those spins, and followed each along the line through the minima, with closed shells kept unpolarised. Lower electronic states were searched for at both minima's structures, and not at the other points. The points take a looser SCF tolerance than the default, which moved a test's energy by under 0.2 meV. Where the carrier leaves its orbital on the defect, the difference of the two curves is extended as a straight line. Levels have Kumagai and Oba's correction (Phys. Rev. B 89, 195205), and count from that method's own band edges. The ions beyond the cell are added, as a second vibration that a point charge displaces, to the relaxation energies, Huang–Rhys factors, light, barriers and cross-sections. Cross-sections follow Alkauskas, Yan and Van de Walle (Phys. Rev. B 90, 075202), on each method's anharmonic curves. All take HSE06's electron–phonon coupling with the bands within 26 meV of the edge, uncorrected for the cell's charge, and a point charge's Sommerfeld factor at HSE06's harmonic mean mass. That analysis is by our own code. There is no spin–orbit coupling, dispersion term, vibrational entropy or narrowing of the gap by vibrations.", "lab_check": {"result": "This kind missed most of the marks that were set before it was compared with measurements. Only its levels passed. The figures are HSE06's, mostly for Si, Ge and GaN, and no gate oxide or silicon nitride was checked.", "levels": "Passed in HSE06 and DD-r²SCAN, and missed in the other two. 55 of 57 were found, and missed by 0.13 eV on average (10% of the gap), and by up to 0.67. DD-r²SCAN's missed by 0.13, HISS's by 0.18 and r²SCAN's by 0.28. Differences within a host missed by 0.14 eV, which is 90% of their mean size, though those over 0.2 eV had the right sign in 93% of pairs. The only three in oxides (Ga₂O₃ and ZnO) were all about 0.4 eV too shallow (34 to 71% of their depth). HSE06's gaps of GaN and AlN are 8% too narrow, and the other hybrids' 5 to 16% too wide. Oxides' gaps may be further off.", "relaxation_energies": "Missed. 20 were too large by 0.17 eV on average (53% of the measured mean), as an offset and not a factor, and the other hybrids' were larger still. In GaN about 0.07 eV of that comes from how the measured ones are defined. Changes within a host were good to 28%, and those over 0.1 eV had the right sign in 96% of pairs. Ten phonon energies were 37% too low, largely as they leave out the ions beyond the cell.", "light": "Missed. All 16 energies were too low, by 0.45 eV on average (17%; DD-r²SCAN's missed by 12% and HISS's by 11%) and by up to 1.3 in ZnO, though changes over 0.2 eV within a host all had the right sign. Ten widths in GaN were within 11% on average, but their order was unreliable.", "cross_sections": "Missed badly. 30 of 44 got a value. The 16 that release under three times their relaxation energy were off by a median factor of 10, and by up to 10⁵. The other 14 were off by a median factor of about 6,000, and by up to 10¹⁰ or more, nearly all too low, as were all 7 at attractive centres.", "barriers": "Missed. The cross-sections' own had a value for only 11, which missed by 0.02 eV on average, or as much as their size. Of the 16 classical barriers on the curves, 8 were under 0.1 eV, and the rest were 0.12 to 2.3 eV. So a high barrier or a small cross-section here doesn't show that the real capture is slow."}, "known_error": "A random sample, of 69 levels of 25 defects, was repeated in HSE06 in a cell about twice as large, at one k-point. In gaps over 2 eV the levels moved by 0.3% of the gap on average, the relaxation energies by 1.5% of their mean and the barriers by 5% of theirs. In narrower gaps those were 1.3%, 7% and 27%, the last mostly in a few cases. Cross-sections typically moved under twofold, but at worst by over 10⁵ (in Ge). By the later, fuller set of those repeats, about one in nine distances between the minima, and one in seven Huang–Rhys factors, moved by 10% or more. Searching 26 crossings in all coordinates changed their barriers by about 20% of their mean, and lowered 5 by over 0.1 eV. In a small cell, VASP's HSE06 repeated 172 sums of the two relaxation energies to 0.3% of their mean in the wider gaps, and to 0.5% in the narrower. In one more it ended in another electronic state, and was 55% higher. A barrier that rests on an extended curve is rough. Searching 47 defects again, with three times the random moves, found a state that was over 0.1 eV lower at 5 of their 154 stable charges (3%), all in oxides.", "definitions": "Q is the mass-weighted distance along the straight line from the higher charge's minimum (x = 0) to the lower's (x = 1). A charge's relaxation energy is its energy at the other's structure above its own minimum. Its phonon energy is from the cell's curvature along Q about that minimum, and its Huang–Rhys factor counts the phonons in its relaxation. A barrier on the curves is the least classical energy at which the two states meet, with the carrier at its band's edge. Tunnelling or a crossing off the line can make a real activation energy far lower, and a repulsive centre's field adds to it. Marcus's is (released − λ)²/4λ, for the mean relaxation energy λ, where the two are within twofold. A capture is inverted if it releases more than the final charge's relaxation energy. Light's energies are vertical ones, between the level and that band's edge. They're given where they lie in the gap and both charges keep the carrier on the defect, and don't show that it glows. A width is at half height, for a Gaussian. It takes one vibration along the line for all those in the cell, and so is narrower than they would give wherever soft and stiff ones both take part. A cross-section is for direct capture by many phonons alone, into one final structure, and is the coefficient over √(3kT/m), with the density-of-states mass. It leaves out capture through excited or hydrogen-like states, other vibrations, Auger capture and light, so a real one can be far larger. The carrier is taken to be in its band, though many oxides trap holes by themselves. A host's atom between the sites, with an empty site beside it, has sometimes just swung aside by about 1 Å, with its bonds whole. A small v is a vacancy.", "band_gap_eV": {"HSE06": 5.59, "DD-r²SCAN": 6.65, "HISS": 6.62, "r²SCAN": 4.91}, "level_above_valence_band_eV": {"HSE06": 2.83, "DD-r²SCAN": 3.33, "HISS": 3.22, "r²SCAN": 2.38}, "distance_between_the_minima_u½Å": {"HSE06": 2.12, "DD-r²SCAN": 2.03, "HISS": 1.49, "r²SCAN": 3.13}, "longest_move_of_an_atom_Å": {"HSE06": 0.16, "DD-r²SCAN": 0.16, "HISS": 0.13, "r²SCAN": 0.2}, "part_of_each_relaxation_energy_from_ions_beyond_the_cell_eV": 0.2, "states": [{"charge": 0, "net_spin_μB": 3, "structure_in_HSE06": "One Pt lies on a 4-fold site of Al, with 4 N at 2.09 to 2.10 Å.", "relaxation_energy_eV": {"HSE06": 0.62, "DD-r²SCAN": 0.64, "HISS": 0.65, "r²SCAN": 0.65}, "phonon_energy_meV": {"HSE06": 28, "DD-r²SCAN": 30, "HISS": 41, "r²SCAN": 19}, "Huang_Rhys_factor": {"HSE06": 17.0, "DD-r²SCAN": 16.0, "HISS": 13.0, "r²SCAN": 25.0}}, {"charge": -1, "net_spin_μB": 2, "structure_in_HSE06": "One Pt lies on a 4-fold site of Al, with 4 N at 2.12 to 2.17 Å.", "relaxation_energy_eV": {"HSE06": 0.61, "DD-r²SCAN": 0.63, "HISS": 0.66, "r²SCAN": 0.6}, "phonon_energy_meV": {"HSE06": 28, "DD-r²SCAN": 30, "HISS": 41, "r²SCAN": 19}, "Huang_Rhys_factor": {"HSE06": 16.0, "DD-r²SCAN": 16.0, "HISS": 13.0, "r²SCAN": 22.0}}], "electron_capture": {"reaction": "Pt_Al(0) + e⁻ → Pt_Al(-1)", "centre": "neutral", "energy_released_eV": {"HSE06": 2.76, "DD-r²SCAN": 3.32, "HISS": 3.39, "r²SCAN": 2.53}, "barrier_rests_on_an_extended_curve_in": "HSE06, DD-r²SCAN, HISS and r²SCAN", "barrier_on_the_curves_eV": {"DD-r²SCAN": "over 2.5", "HISS": "over 2.5"}, "Marcus's_barrier_eV": {"HSE06": 1.89, "DD-r²SCAN": "over 2.5", "HISS": "over 2.5", "r²SCAN": 1.46}, "emitted_light_eV": {"HSE06": 2.16, "DD-r²SCAN": 2.68, "HISS": 2.74, "r²SCAN": 1.93}, "its_width_at_0_K_eV": {"HSE06": 0.43, "DD-r²SCAN": 0.44, "HISS": 0.48, "r²SCAN": 0.4}, "absorbed_light_that_frees_the_carrier_eV": {"HSE06": 3.38, "DD-r²SCAN": 3.96, "HISS": 4.04, "r²SCAN": 3.17}, "doubts_on_the_cross_section": "In HSE06 the capture releases over three times its relaxation energy, where one vibration gives far too little, and other routes usually take over.", "direct_multiphonon_cross_section_at_300_K_cm²": {"HSE06": "under 1e-24", "DD-r²SCAN": "under 1e-24", "HISS": "under 1e-24", "r²SCAN": 1.3e-24}, "in_HSE06": {"coupling_eV_per_u½Å": 0.04, "coupling_taken_at": "Pt_Al(-1)", "Sommerfeld_factor_at_300_K": 1.0}}, "hole_capture": {"reaction": "Pt_Al(-1) + h⁺ → Pt_Al(0)", "centre": "attractive", "energy_released_eV": {"HSE06": 2.83, "DD-r²SCAN": 3.33, "HISS": 3.22, "r²SCAN": 2.38}, "barrier_on_the_curves_eV": {"DD-r²SCAN": "over 2.5", "HISS": "over 2.5"}, "Marcus's_barrier_eV": {"HSE06": 2.0, "DD-r²SCAN": "over 2.5", "HISS": "over 2.5", "r²SCAN": 1.24}, "emitted_light_eV": {"HSE06": 2.21, "DD-r²SCAN": 2.69, "HISS": 2.58, "r²SCAN": 1.73}, "its_width_at_0_K_eV": {"HSE06": 0.44, "DD-r²SCAN": 0.44, "HISS": 0.47, "r²SCAN": 0.42}, "absorbed_light_that_frees_the_carrier_eV": {"HSE06": 3.44, "DD-r²SCAN": 3.96, "HISS": 3.88, "r²SCAN": 2.98}, "doubts_on_the_cross_section": "In HSE06 the capture releases over three times its relaxation energy, where one vibration gives far too little, and other routes usually take over. An attractive centre often captures much faster through its hydrogen-like states.", "direct_multiphonon_cross_section_at_300_K_cm²": {"HSE06": "under 1e-24", "DD-r²SCAN": "under 1e-24", "HISS": "under 1e-24", "r²SCAN": 9.1e-23}, "in_HSE06": {"coupling_eV_per_u½Å": 0.0055, "coupling_taken_at": "Pt_Al(0)", "Sommerfeld_factor_at_300_K": 16.0}}, "agreement_between_methods": {"the_level_lies": {"in the gap's upper half": "HSE06 and DD-r²SCAN", "in the gap's lower half": "HISS and r²SCAN"}, "the_lower_barrier_on_the_curves_is": {"the electron's": "HSE06", "neither, within 0.05 eV or both too high": "DD-r²SCAN and HISS", "the hole's": "r²SCAN"}, "the_electron's_capture_is": {"inverted": "HSE06, DD-r²SCAN, HISS and r²SCAN"}, "the_hole's_capture_is": {"inverted": "HSE06, DD-r²SCAN, HISS and r²SCAN"}, "range_of_λ_among_the_hybrids_as_percent_of_its_mean": 6}, "atoms_in_HSE06": {"orbital_that_takes_the_carrier": "By Löwdin's projections at x = 0.5 and one k-point, which can make like atoms differ, it has 48% on Pt1 (mostly d), 20% on N3 (mostly p), 9% on N1 (mostly p) and 5% on N2 (mostly p), and 1% on the half of the atoms that is furthest from the defect.", "bonds_and_near_distances_that_change_most_Å_from_0_to_-1": ["N1–Pt1 2.088 → 2.165", "N2–Pt1 2.088 → 2.165", "N4–Pt1 2.097 → 2.167", "N1–Al3 1.866 → 1.816", "Al1–N3 1.866 → 1.817", "N2–Al2 1.866 → 1.825"], "columns": "atom | place at x = 0, in Å from the defect's middle | move to x = 1, in Å | moments at x = 0 and 1, in μB | Bader charges likewise", "nearest_atoms": ["Pt1 | 0.00 0.00 0.00 | 0.02 0.12 -0.05 | 1.50 1.12 | 0.70 0.42", "N1 | 1.71 -0.99 -0.69 | 0.02 -0.07 0.01 | 0.25 0.14 | -2.05 -2.17", "N2 | -1.71 -0.99 -0.69 | 0.00 -0.04 0.01 | 0.25 0.16 | -2.06 -2.15", "N4 | 0.00 0.00 2.10 | 0.00 -0.01 0.02 | 0.23 0.15 | -2.08 -2.16", "Al1 | -1.58 2.72 -0.02 | 0.00 0.01 0.01 | 0.03 0.01 | 2.48 2.48", "Al2 | -1.56 -2.73 -0.02 | 0.01 0.00 0.01 | 0.03 0.01 | 2.48 2.48", "Al3 | 1.56 -2.73 -0.02 | -0.01 -0.01 0.01 | 0.03 0.01 | 2.48 2.48"]}, "curves_in_HSE06": {"columns": "x | Q in u½Å | the cell's energy in eV above its own minimum, of Pt_Al(0) | of Pt_Al(-1). Brackets mark a point that the curve leaves out, as one charge's electrons are changing their state there or before it, and a dash one that wasn't obtained.", "points": ["-2.52 | -5.34 | 2.596 | –", "-1.84 | -3.90 | 1.396 | –", "-1.20 | -2.54 | 0.597 | –", "-0.58 | -1.23 | 0.140 | (0.925)", "0.00 | 0.00 | 0.000 | 0.408", "0.25 | 0.53 | 0.026 | 0.231", "0.50 | 1.06 | 0.105 | 0.103", "0.75 | 1.59 | 0.236 | 0.026", "1.00 | 2.12 | 0.419 | 0.000", "1.58 | 3.36 | 1.037 | 0.142", "2.19 | 4.65 | 1.964 | 0.600", "2.82 | 5.98 | 3.183 | 1.396", "3.49 | 7.41 | 4.739 | 2.591"]}, "host_crystal": {"primitive_cell_Å": ["3.1071 0.0000 0.0000", "-1.5536 2.6908 0.0000", "0.0000 0.0000 4.9789"], "supercell_matrix": [[-4, 0, 0], [1, -2, 2], [2, 5, 0]], "nearest_image_Å": 12.4, "means_over_directions_in_r²SCAN": {"optical_permittivity": 4.24, "static_permittivity": 8.23, "mean_longitudinal_optical_phonon_meV": 113}, "masses_of_one_band_and_valley_in_HSE06": {"electron": {"density_of_states": 0.3, "harmonic_mean": 0.3}, "hole": {"density_of_states": 1.6, "harmonic_mean": 0.64}}}, "run_times": ["HSE06 relaxation and search for lower electronic states in our DFT code, 3 runs (160 atoms): 22 to 40 s each on one H100.", "HSE06 in our DFT code: both charges' relaxations, the points of both curves, and the searches for lower electronic states (160 atoms): 172 s on one H100.", "HSE06 relaxation of the perfect supercell, and band edges in the primitive cell, in our DFT code (160 atoms): 16 s on one H200.", "HSE06 electron–phonon couplings with the band edges in our DFT code (160 atoms): 114 s on one H100.", "DD-r²SCAN in our DFT code: both charges' relaxations, the points of both curves, and the searches for lower electronic states (160 atoms): 275 s on one H100.", "DD-r²SCAN relaxation of the perfect supercell, and band edges in the primitive cell, in our DFT code (160 atoms): 19 s on one H100.", "HISS in our DFT code: both charges' relaxations, the points of both curves, and the searches for lower electronic states (160 atoms): 248 s on one H100.", "HISS relaxation of the perfect supercell, and band edges in the primitive cell, in our DFT code (160 atoms): 34 s on one H200.", "r²SCAN in our DFT code: both charges' relaxations, the points of both curves, and the searches for lower electronic states (160 atoms): 777 s on 32 vCPUs (AMD EPYC 9755).", "r²SCAN relaxation of the perfect supercell, and band edges in the primitive cell, in our DFT code (160 atoms): 27 s on 32 vCPUs (Intel Xeon)."]}